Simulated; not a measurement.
{"formula": "FePd3Au", "space_group": "C2/c", "property": "plasma frequency and Fermi velocity", "method": {"name": "r²SCAN", "program": "The DFT code and BoltzTraP2 26.3.1", "known_error": "In our tests on 28 metals, its plasma frequencies missed the measured ones by 13% in the median and were mostly too high, most of all in the magnets Fe and FeSn, at 1.7 and 2.6 times the measured."}, "notes": ["BoltzTraP2 interpolated the bands from 8668 irreducible k-points. The sums over the Fermi surface are at 300 K, without spin–orbit coupling. The plasma frequency is Drude's, unscreened. All electrons are taken to have one mean free path λ, which isn't calculated. Correlations that make electrons heavier are left out.", "These are the figures of the magnetic order that is given, and can change much with that order.", "The remaining notes are on the crystal's structure and ground state.", "r²SCAN puts the magnetic metals Cr, Fe and Co too low in energy beside many of their compounds, so one that has been made can seem unstable, most of all where that element is among its competing phases.", "r²SCAN can give a metal moments that are too large, or that the real one lacks, and can choose the wrong order."], "structure": {"cell": {"a": 4.776, "b": 13.852, "c": 4.777, "beta": 108.14}, "sites": [["Fe", "4e", 0, 0.1466, 0.25], ["Pd", "4e", 0, 0.5525, 0.25], ["Pd", "4e", 0, 0.7504, 0.25], ["Pd", "4e", 0, 0.9503, 0.25], ["Au", "4e", 0, 0.3485, 0.25]], "relaxed_in": "r²SCAN", "starting_structure": "a calculated one from the Alexandria database"}, "values": {"plasma_frequency_eV": 4.7, "rms_fermi_velocity_1e5_m_per_s": 4.69, "resistivity_times_mean_free_path_1e-16_ohm_m2": 13.6, "lowest_plasma_frequency_eV": 4.06, "highest_plasma_frequency_eV": 5.13, "resistivity_times_mean_free_path_along_best_axis_1e-16_ohm_m2": 11.5, "resistivity_times_mean_free_path_along_worst_axis_1e-16_ohm_m2": 17.1, "spin_polarisation_of_current_percent": 57}, "ground_state": {"method": "r²SCAN", "program": "dft", "energy_above_hull_meV_per_atom": 31, "magnetic_order": "ferromagnetic"}, "notes_on_the_results": {"notes": ["The plasma frequency is 5.13 eV at 13° from c, 4.85 at 13° from the normal to the bc plane and 4.06 along b, with a root mean square of 4.70.", "The resistivity times λ is 11.5 × 10⁻¹⁶ Ω m² at 11° from the normal to the ab plane, 13.3 at 11° from a and 17.1 along b, with a harmonic mean of 13.6.", "The mean plasma frequency is 4.16 eV for the majority spin and 2.18 eV for the minority spin, which add in squares. In these sums the two spins have 0.13 and 0.45 states per eV and atom, with root-mean-square velocities of 8.66 and 2.48 × 10⁵ m/s. With one relaxation time, the current's spin polarisation is 57%, in favour of the majority spin."]}, "run_times": {"this_property": ["r²SCAN single point with band energies, 42 runs (10 atoms, 675 k-points, spin-polarised): from 34 s (bands at 341 k-points) to 82 s (bands at 377 k-points) on 16 vCPUs (AMD EPYC), summing to 40 min.", "BoltzTraP2, band interpolation and Boltzmann transport, 4 runs (10 atoms): from 33 s (15 bands, 154 irreducible k-points) to 1.8 min (16 bands, 3,064 irreducible k-points) on 4 vCPUs (AMD EPYC), summing to 3.7 min.", "BoltzTraP2, band interpolation and Boltzmann transport (10 atoms, 16 bands, 8,668 irreducible k-points): 3.8 min on 32 vCPUs (AMD EPYC).", "Together these used 13 vCPU-hours."]}}